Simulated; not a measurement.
{"formula": "Li2PrNpO2Se2", "space_group": "P4mm", "property": "relaxed structure and formation energy", "method": {"name": "r²SCAN", "program": "our DFT code", "known_error": "On compounds of Pa to Cm in our tests, with or without rVV10, it missed over 50 measured formation enthalpies by 0.07 to 0.08 eV per atom and 147 volumes by 2.2% on average."}, "notes": ["A learned potential took the relaxation's first steps, and DFT finished it. No distortion of lower symmetry was looked for, except any that an order of spins or orbitals brings, so the crystal may be unstable against one.", "The hull is built from a list of measured and predicted phases of these elements, in the same method. Most of those were relaxed by a learned potential and then loosely by DFT, which in a few left the potential's cell as it was.", "A label such as Se1 counts that element's sites, in the structure's order.", "Our list of phases has no other structure of this formula, so none was compared.", "Pr is calculated as trivalent, with its 4f electrons held in the core, so their moment and levels are left out. Its PAW file is pslibrary's, regenerated with an added f projector that was set by agreement with VASP.", "Holding 4f in the core leaves false steps in formation energy from one lanthanide to the next. In our tests against measurement, and relative to La₂O₃, the sesquioxides in plain r²SCAN are bound too weakly by 0.4 eV for each Pr, 0.25 for Nd and 0.1 for Sm, and too strongly by up to 0.1 for Tb to Er and 0.2 for Tm. Gd's and Lu's, with 4f in the valence, are 0.15 and 0.2 too weak on that scale. The steps are smaller in alloys. The energy above the hull mostly cancels these steps. A frozen 4f shell overstates the lanthanides' contraction. In our r²SCAN tests against measured cells, insulators' volumes were typically 2% too large with Pr or Nd and 1 to 2% too small with Dy to Tm, against 0.5% too large with Y, La or Lu. Pr's filled 4f level can really lie above the anions' bands, and narrow the gap greatly. Pr₂O₃'s measured optical gap is 3.9 eV (quoted by Boust et al., arXiv:2110.00400), while in our test HSE06 gave 5.3 with Pr's 4f shell frozen.", "A partly filled 5f shell has several states in r²SCAN, and a calculation can end in one that is up to 0.1 eV per atom above the lowest, with another gap and another ranking of the magnetic orders.", "The moments on neptunium are the spins alone, without the orbital moment, which opposes the spin and is usually as large or larger. The real moments on neptunium, and their order, may be quite different, or they may vanish.", "Neptunium has no stable isotope, so this crystal is radioactive.", "r²SCAN can choose the wrong magnetic order, or give one to a crystal that really has none."], "values": {"formation_energy_eV_per_atom": -2.501, "energy_above_hull_meV_per_atom": 18, "band_gap_eV": 1.14, "gap_is_direct": true, "least_direct_gap_eV": 1.14, "density_g_per_cm3": 6.6, "volume_Å3_per_atom": 18.31, "magnetic_order_without_4f_moments": "antiferromagnetic", "kind_of_order_is_decided_in_this_method": true, "net_moment_without_4f_moments_μB_per_formula_unit": 0.0, "dimensions_of_bonding": 3, "is_polar": true, "nearest_neighbours_Å": {"Np–O": 2.34, "Pr–O": 2.37, "Li–Se": 2.52}, "neighbours": {"Li": "4 Se (2 at 2.52 and 2 at 2.57 Å) [LiSe₄ tetrahedron, angles 103 to 112°]", "Pr": "4 O at 2.37 Å and 4 Se at 3.33 Å [PrO₄Se₄ square antiprism]", "Np": "4 O at 2.34 Å and 4 Se at 3.34 Å [NpO₄Se₄ square antiprism]", "O": "2 Np at 2.34 Å and 2 Pr at 2.37 Å", "Se1": "4 Li at 2.52 Å and 4 Np at 3.34 Å", "Se2": "4 Li at 2.57 Å and 4 Pr at 3.33 Å"}, "shortest_distances_of_other_pairs_Å": {"Li–Li": 2.85, "Pr–Np": 3.75, "Li–Np": 3.84, "Li–Pr": 3.89}, "lowest_mixture_of_other_formulas": [{"formula": "LiPrOSe", "space_group": "P4/nmm", "share_of_atoms": 0.5, "formation_energy_eV_per_atom": -2.584, "structure_is_from": "Alexandria"}, {"formula": "Np2O2Se", "space_group": "P-3m1", "share_of_atoms": 0.312, "formation_energy_eV_per_atom": -3.071, "structure_is_by_analogy": true}, {"formula": "Li2Se", "space_group": "Fm-3m", "share_of_atoms": 0.188, "formation_energy_eV_per_atom": -1.429, "structure_is_from": "the Materials Project"}], "energy_above_that_mixture_meV_per_atom": 18}, "structure": {"cell": {"a": 4.027, "c": 9.033}, "sites": [["Li", "2c", 0.5, 0, 0], ["Pr", "1a", 0, 0, 0.3689], ["Np", "1b", 0.5, 0.5, 0.6383], ["O", "2c", 0.5, 0, 0.5071], ["Se", "1a", 0, 0, 0.8317], ["Se", "1b", 0.5, 0.5, 0.1773]], "relaxed_in": "r²SCAN", "before_relaxation": {"source": "a calculated one from the Open Quantum Materials Database", "space_group": "P4mm", "cell": {"a": 4.036, "c": 9.029}, "sites": [["Li", "2c", 0.5, 0, 0], ["Pr", "1a", 0, 0, 0.3651], ["Np", "1b", 0.5, 0.5, 0.6382], ["O", "2c", 0.5, 0, 0.498], ["Se", "1a", 0, 0, 0.8276], ["Se", "1b", 0.5, 0.5, 0.1699]]}}, "notes_on_the_results": {"notes": ["Through its 4 Se, Li shares edges with 4 Li, 2 Pr and 2 Np, and corners with 4 Li (Li–Se–Li 103 to 106°), 4 Pr and 4 Np. Through its 4 O and 4 Se, Pr shares faces with 4 Pr, edges with 4 Li and 4 Np, and corners with 8 Li and 4 Pr. Through its 4 O and 4 Se, Np shares faces with 4 Np, edges with 4 Li and 4 Pr, and corners with 8 Li and 4 Np.", "The formation energy is relative to bcc Li, double hcp Pr, α-Np, O₂ molecules and trigonal Se.", "Its gap is called direct or indirect in the zone of the magnetic cell, which is twice as large as the crystal's primitive cell and folds its bands. r²SCAN puts the filled 5f levels of neptunium too high and the empty ones too low, so the real gap may be much wider than r²SCAN's.", "Its bands and formation energy have no values with spin–orbit coupling, since VASP, which has to add it for this crystal, doesn't find our DFT code's gap, or its lack of one."]}, "run_times": {"relaxation_and_ground_state": ["The learned potential PET-OMat, first guess at the structure, which DFT may not use (8 atoms): 9 s on 4 vCPUs (AMD EPYC).", "Our DFT code, r²SCAN single point, 10 runs (spin-polarised): from 13 s (8 atoms, 64 k-points) to 2.2 min (16 atoms, 128 k-points) on 4 vCPUs, summing to 9.2 min.", "Our DFT code, r²SCAN relaxation (8 atoms, 128 k-points, spin-polarised, 8 steps): 4.5 min on 4 vCPUs (Intel Xeon).", "Our DFT code, r²SCAN single point with band energies, 2 runs (16 atoms, 128 k-points, spin-polarised): 20 s (bands at 10 k-points) and 27 s (bands at 43 k-points) on 16 vCPUs (AMD EPYC)."]}}